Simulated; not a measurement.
{"formula": "HoCoSi2", "space_group": "Cmcm", "property": "plasma frequency and Fermi velocity", "method": {"name": "r²SCAN", "program": "Our DFT code and BoltzTraP2 26.3.1", "known_error": "In our tests on 28 metals, its plasma frequencies missed the measured ones by 13% in the median and were mostly too high, most of all in the magnets Fe and FeSn, at 1.7 and 2.6 times the measured."}, "notes": ["BoltzTraP2 interpolated the bands from 264 irreducible k-points. The sums over the Fermi surface are at 300 K, without spin–orbit coupling. The plasma frequency is Drude's, unscreened. All electrons are taken to have one mean free path λ, which isn't calculated. Correlations that make electrons heavier are left out.", "The remaining notes are on the crystal's structure and ground state.", "Ho is calculated as trivalent, with its 4f electrons held in the core, so their moment and levels are left out. Its PAW file is pslibrary's, regenerated with an added f projector that was set by agreement with VASP."], "structure": {"cell": {"a": 3.986, "b": 16.16, "c": 3.938}, "sites": [["Ho", "4c", 0, 0.1087, 0.25], ["Co", "4c", 0, 0.3213, 0.25], ["Si", "4c", 0, 0.4573, 0.25], ["Si", "4c", 0, 0.7502, 0.25]], "relaxed_in": "r²SCAN", "starting_structure": "a measured one from the Crystallography Open Database"}, "values": {"plasma_frequency_eV": 4.73, "rms_fermi_velocity_1e5_m_per_s": 5.62, "resistivity_times_mean_free_path_1e-16_ohm_m2": 12.7, "lowest_plasma_frequency_eV": 2.74, "highest_plasma_frequency_eV": 5.85, "resistivity_times_mean_free_path_along_best_axis_1e-16_ohm_m2": 8.52, "resistivity_times_mean_free_path_along_worst_axis_1e-16_ohm_m2": 33.8}, "ground_state": {"method": "r²SCAN", "program": "our DFT code", "energy_above_hull_meV_per_atom": 0, "magnetic_order_without_4f_moments": "none"}, "notes_on_the_results": {"notes": ["The plasma frequency is 5.85 eV along c, 5.04 along a and 2.74 along b, with a root mean square of 4.73. On their own k-mesh, these sums have 0.43 states per eV and atom at the Fermi level.", "The resistivity times λ is 8.52 × 10⁻¹⁶ Ω m² along c, 11.2 along a and 33.8 along b, with a harmonic mean of 12.7."]}, "run_times": {"this_property": ["Our DFT code, r²SCAN single point with band energies (8 atoms, 384 k-points, bands at 112 k-points): 19 s on 4 vCPUs (AMD EPYC).", "Our DFT code, r²SCAN single point with band energies, 2 runs (8 atoms, 384 k-points): 9 s (bands at 320 k-points) and 10 s (bands at 264 k-points) on 16 vCPUs (AMD EPYC).", "BoltzTraP2, band interpolation and Boltzmann transport, 2 runs (8 atoms, 6 bands): 6 s (112 irreducible k-points) and 7 s (264 irreducible k-points) on 4 vCPUs (AMD EPYC).", "Together these used 7.2 vCPU-minutes."]}}